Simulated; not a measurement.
{"step": "CNH2* → CNH* + H*", "face": "tetragonal WSi₂(112)", "about": "Part of a network of reactions for the thermal atomic layer deposition of WSi2 on itself. The slab was cut from the crystal at rev-vdW-DF2's lattice (a = 3.226, c = 7.858 Å), and is 8.4 Å thick, with its lowest 57% of atoms held and Si outermost. In rev-vdW-DF2 it had the lowest surface energy of 19 endings of 9 low-index faces that aren't polar, each in its smallest cell, at chemical potentials midway between those of the film's equilibria with its two neighbouring solids. In rev-vdW-DF2's tests of this slab with Cl, CO and an adatom, a finer k-mesh than the energies' moved an energy of adsorption by up to 0.005 eV (0.3%), a wider cell (where the site was the same) by 0.04 eV (2.4%), and more held layers by 0.09 eV (5.5%), where the percentages are of those energies' mean size. Its outer atoms shift off their symmetric places, in patterns that lie within 0.02 eV a cell of one another. The film is taken to be this form of the crystal, though it may grow in another, or be amorphous.", "method": "Plane-wave PAW DFT in our DFT code. rev-vdW-DF2 made the structures and vibrations, from starts that learned potentials proposed, and r²SCAN+rVV10, optB88-vdW and RPBE are single points on those structures. optB88-vdW is close kin to rev-vdW-DF2, so their agreement shows little, and RPBE has no dispersion, so it binds large fragments too weakly. A star marks what is adsorbed. Each fragment is alone in its cell on a clean face, where a film that grows is crowded and rough. Energies are electronic, with no zero-point energy unless they say so. The slab is W24Si60, with its lowest 48 atoms held, in a cell of 1.24 nm² by 25 Å, with a dipole correction. Its k-mesh is 2×2 shifted for structures and 3×3 for energies, which are extrapolated from a Gaussian smearing of 0.2 eV. Each energy had a search for lower electronic states. rev-vdW-DF2's also tested for a magnet, and the other methods have spin only where it found one. Wavenumbers are with the slab held still, so by the reduced mass the stretch of a bond to one of its atoms is too low, by up to about half where that atom is much the lighter. Reactants and products are each at their lowest found, and apart, from runs that aren't among those timed here. Atoms count as bonded within 1.22 times the sum of their covalent radii plus 0.1 Å, and hollows of different stacking aren't told apart.", "search": "The learned potential PET-MAD began 18 scans and 40 guesses with the bonds half made, and refined the lowest, which it also tried at 24 other places. Another learned potential climbed from 32 copies of the lowest tops. DFT tried 3 of the lowest paths, and a lower one may exist. Moves between sites and conformers are taken to be faster than the step. One calculator jumped between all these structures, which is the likely cause of any warning on its trajectory's energy.", "known_errors": ["Against 15 barriers of small molecules on Ru, Rh, Ir and NiAl, derived from measurements (three are those of functionals that match molecular beams, one of them RPBE), the mean absolute error was 0.41 eV (46% of the mean size) in rev-vdW-DF2, 0.50 (55%) in r²SCAN+rVV10, 0.35 (39%) in optB88-vdW and 0.16 (18%) in RPBE. On average rev-vdW-DF2 put the 7 from the gas 0.56 eV (77%) too low, the 5 splittings on the surface 0.29 eV (31%) too low and the 3 recombinations 0.28 eV (22%) too high. In rev-vdW-DF2, 29 differences between them of over 0.2 eV (0.87 on average) were 58% off, and 86% had the right sign. So rev-vdW-DF2 missed our pass mark (0.2 eV and 25%, with differences under 50% off and 85% right in sign). RPBE met it. Trends between faces are barely tested. No measured case had a halogen, a precursor or a large ligand, or was on Mo or a silicide.", "A random 162 steps were searched again on PET-MAD alone, about three times as hard and from another seed. In rev-vdW-DF2 its top was over 0.1 eV lower (about 14% of a typical barrier) in 24, and that much higher in 11. Only 10 of the lower ones were converged saddles that lead to the products, and those were at most 0.5 eV lower.", "As a test of the program alone, VASP made r²SCAN+rVV10 single points on the same structures for 1099 steps of smaller fragments without spin. Its barriers differed from our DFT code's by a mean 0.004 eV (0.6% of their mean size), and by at most 0.03."], "outcome": "The top is a saddle that was converged on DFT's forces, with a negative curvature along its mode. DFT relaxations from its two sides gave the structures before and after it. Those could stop at 0.05 eV/Å, so either may be a shelf and no true minimum.", "top_above_the_reactants_eV": {"rev-vdW-DF2": 1.03, "r²SCAN+rVV10": 1.12, "optB88-vdW": 1.04, "RPBE": 1.01, "range": "0.11 eV, 10% of their mean size (0.09 eV without RPBE)"}, "reaction_energy_eV": {"rev-vdW-DF2": -0.25, "r²SCAN+rVV10": -0.36, "optB88-vdW": -0.26, "RPBE": -0.09, "range": "0.27 eV, 112% of their mean size (0.11 eV without RPBE)", "signs": "agree"}, "rates": {"about": "By transition-state theory, at kT/h over the highest in free energy of the top and the two sides, with no tunnelling, diffusion or count of equivalent paths. Where two fragments meet, a constant is per site, and is to be multiplied by both coverages. The adsorbate's atoms vibrate harmonically on a rigid slab, with imaginary modes and those under 50 cm⁻¹ raised to that, which understates the entropy of what is loosely bound.", "°C": [200, 300, 400], "forward": {"rev-vdW-DF2_zero_point_change_to_the_top_eV": -0.19, "rev-vdW-DF2_prefactor_over_the_top_at_300_°C_per_s": "5.8e+12", "log10_rate_constant_per_s": {"rev-vdW-DF2": [3.7, 5.3, 6.5], "r²SCAN+rVV10": [2.7, 4.5, 5.8], "optB88-vdW": [3.6, 5.2, 6.4], "RPBE": [4.0, 5.5, 6.7], "range": [1.3, 1.0, 0.9], "range_without_RPBE": [1.0, 0.8, 0.7]}}, "backward": {"rev-vdW-DF2_zero_point_change_to_the_top_eV": -0.09, "rev-vdW-DF2_prefactor_over_the_top_at_300_°C_per_s": "3.3e+13", "log10_rate_constant_per_s": {"rev-vdW-DF2": [0.7, 3.0, 4.6], "r²SCAN+rVV10": [-1.4, 1.2, 3.1], "optB88-vdW": [0.4, 2.8, 4.5], "RPBE": [2.7, 4.6, 6.0], "range": [4.1, 3.4, 2.9], "range_without_RPBE": [2.1, 1.8, 1.5]}}}, "in_rev-vdW-DF2": {"apart": {"CNH2*": "C to 2 Si and 1 W", "CNH*": "C to 2 Si and 1 W; N to 1 Si and 1 W", "H*": "H to 1 Si"}, "along_the_path": {"before": {"eV_against_the_top_on_the_structures_mesh": -0.82, "parting_N2–H4_Å": 1.02, "bonded": "C to 1 Si and 1 W"}, "top": {"eV_against_the_top_on_the_structures_mesh": 0.0, "parting_N2–H4_Å": 1.47, "bonded": "C to 1 Si and 1 W; H to 1 Si"}, "after": {"eV_against_the_top_on_the_structures_mesh": -0.58, "parting_N2–H4_Å": 2.73, "bonded": "C to 1 Si and 1 W; H to 1 Si"}}, "at_the_top": {"bonds_to_the_slab_Å": {"C1–Si(s)": [1.86], "C1–W(s)": [2.17], "H4–Si(s)": [1.74]}, "own_bonds_Å": {"C1–N2": 1.28, "N2–H3": 1.03}, "bader_charge_e": -1.02, "bader_charges_e": {"C1": -0.27, "N2": -1.13, "H3": 0.38, "H4": -0.01}, "work_function_eV": {"clean": 4.63, "with_it": 4.32}, "d_band_centre_of_the_bonded_atoms_when_clean_eV": -0.31, "largest_move_of_a_slab_atom_Å": 0.56, "wavenumbers_cm-1": "1306i 95 338 374 400 525 584 794 1075 1258 1549 3350", "structure_Å": "C1 0.00 0.00 0.88; N2 0.55 0.39 1.96; H3 0.15 0.17 2.88; H4 1.49 1.47 1.65; W(s) 0.52 0.44 -1.18; Si(s) -1.37 -0.94 0.04; Si(s) 2.06 2.27 0.21"}}, "doubts": ["Some of these results are doubtful; see the notes after them."], "notes_on_the_results": {"doubts": ["CNH* moves distant atoms of the slab by up to 0.55 Å, so its energy may include a change of the face itself.", "The top moves distant atoms of the slab by up to 0.46 Å, so its energy may include a change of the face itself."]}, "run_times": ["a search for a fragment's poses with the learned potential PET-MAD (88 atoms): 213 s on 16 vCPUs (AMD EPYC).", "a search for a step's saddles with the learned potential PET-MAD (88 atoms): 350 s on 16 vCPUs (Intel Xeon).", "rev-vdW-DF2 search for a saddle and its ends in our DFT code, with the learned potential PET-MAD choosing the steps (88 atoms): 490 s on 16 vCPUs (AMD EPYC).", "rev-vdW-DF2 relaxation of a slab in our DFT code (84 atoms): 26 s on 16 vCPUs (AMD EPYC).", "rev-vdW-DF2 single point on a slab in our DFT code, with a search for lower electronic states, 3 runs (84 to 88 atoms): 16 to 366 s each on 16 vCPUs (AMD EPYC, Intel Xeon).", "r²SCAN+rVV10 single point on a slab in our DFT code, with a search for lower electronic states, 2 runs (84 to 88 atoms): 82 to 183 s each on 16 vCPUs (AMD EPYC, Intel Xeon).", "optB88-vdW single point on a slab in our DFT code, with a search for lower electronic states, 2 runs (84 to 88 atoms): 29 to 43 s each on 16 vCPUs (AMD EPYC).", "RPBE single point on a slab in our DFT code, with a search for lower electronic states, 2 runs (84 to 88 atoms): 19 to 36 s each on 16 vCPUs (AMD EPYC, Intel Xeon).", "searches for saddles and their ends with a learned potential, and not DFT (88 atoms): 7 s on one shared H100.", "rev-vdW-DF2 force constants of an adsorbate by finite differences in our DFT code (88 atoms): 288 s on 16 vCPUs (AMD EPYC)."]}